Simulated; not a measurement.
{"formula": "ScTaCo2Sb2", "space_group": "Pmn2_1", "property": "orbital make-up of the electronic states", "method": {"name": "r²SCAN, with Löwdin's projections of the states", "program": "our DFT code", "known_error": "In our tests on 61 crystals, our DFT code and VASP agreed within 0.05 eV on a centre and 1 point on a share nine times in ten, but another choice of orbitals often changes a share by 10 to 60% of itself, and typically moves a centre by 0.1 eV, or by 0.3 for an early metal's d and 0.7 for a metal's p."}, "notes": ["Our DFT code projects the states on free atoms' orbitals, made orthogonal by Löwdin's method, and our own script averages over energy, so counts and shares are approximate.", "A shell's centre is the mean energy of the middle 80% of its filled states, over all its element's atoms, and its marks are the means around their 10% and 90% points. Its count includes its share of the bonds, so a formally empty shell has one too.", "Energies are from the valence-band top, and states are counted down to −12 eV, or −17 for Sc 3d, Ta 5d, Sb 5s and Sb 5p. A shell may have gaps between its marks, so its centre is a mean and needn't be a level. Weight in a distant band can pull a mark far out, and the centre too.", "The shares of the highest filled and the lowest empty state are means over any states that are degenerate with them. Those within 0.3 eV can differ, since a flatter band nearby can outweigh that state.", "The rest of the states lies in shells that aren't named, such as most elements' outer s, or in no orbital, as between the atoms. Most metals' empty p shells aren't projected on, so their neighbours' counts and shares take in part of that weight.", "The d shell of Sc is wide enough to take in part of the neighbours' states, so its weight in the filled states can be too high.", "These states are calculated without spin–orbit coupling, which would split Sb 5p and Ta 5d.", "The remaining notes are on the crystal's structure and ground state.", "r²SCAN puts the magnetic metals Cr, Fe and Co too low in energy beside many of their compounds, so one that has been made can seem unstable, most of all where that element is among its competing phases."], "caution": "The crystal's structure or ground state is in some doubt; see the notes after the results.", "structure": {"cell": {"a": 4.22, "b": 8.455, "c": 5.975}, "sites": [["Sc", "2a", 0, 0.1231, 0], ["Ta", "2a", 0, 0.6246, 0.0157], ["Co", "2a", 0, 0.3862, 0.2725], ["Co", "2a", 0, 0.8601, 0.2434], ["Sb", "2a", 0, 0.1241, 0.4999], ["Sb", "2a", 0, 0.6277, 0.5176]], "relaxed_in": "r²SCAN", "starting_structure": "a calculated one from the Open Quantum Materials Database"}, "values": {"filled_shells": {"Sc 3d": {"electrons_per_atom": 2.0, "centre_eV": -1.83, "lower_mark_eV": -6.0, "upper_mark_eV": -0.3}, "Ta 5d": {"electrons_per_atom": 4.0, "centre_eV": -2.48, "lower_mark_eV": -5.9, "upper_mark_eV": -0.7}, "Co 3d": {"electrons_per_atom": 8.1, "centre_eV": -1.54, "lower_mark_eV": -3.2, "upper_mark_eV": -0.6}, "Sb 5s": {"electrons_per_atom": 1.5, "centre_eV": -10.2, "lower_mark_eV": -11.0, "upper_mark_eV": -7.4}, "Sb 5p": {"electrons_per_atom": 3.7, "centre_eV": -3.66, "lower_mark_eV": -5.5, "upper_mark_eV": -1.1}}, "shares_within_0.3_eV_of_the_valence_band_top_percent": {"Co 3d": 41, "Sc 3d": 28, "Ta 5d": 12, "Sb 5p": 11, "the rest": 7}, "shares_within_0.3_eV_of_the_conduction_band_bottom_percent": {"Co 3d": 50, "Ta 5d": 24, "Sc 3d": 12, "Sb 5p": 11, "the rest": 3}, "shares_of_the_highest_filled_state_percent": {"Sc 3d": 42, "Co 3d": 26, "Ta 5d": 15, "Sb 5p": 10, "the rest": 7}, "shares_of_the_lowest_empty_state_percent": {"Co 3d": 56, "Ta 5d": 21, "Sc 3d": 11, "Sb 5p": 9, "the rest": 2}}, "ground_state": {"method": "r²SCAN", "program": "our DFT code", "energy_above_hull_meV_per_atom": 10, "magnetic_order": "none"}, "notes_on_the_results": {"notes": ["The remaining notes are on the crystal's structure and ground state.", "The crystal lies 10 meV per atom above another structure of this formula, one from our own calculations in space group I-42d.", "Without spin–orbit coupling, a narrow gap in r²SCAN of a compound of Sb, Te, Hg or Tl can be too wide as well as too narrow."]}, "run_times": {"this_property": ["Our DFT code, r²SCAN single point with density of states (12 atoms, 90 k-points, 910-point k-mesh for the density of states): 44 s on 16 vCPUs (AMD EPYC)."]}}